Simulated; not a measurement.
{"formula": "CeCuS2", "space_group": "P2_1/c", "property": "dielectric response", "method": {"name": "r²SCAN finite displacements for the vibrations and the Born charges, by forces and Berry phases, and PBEsol+U (U = 4 eV on Ce) perturbation theory for the electronic permittivity, at 0 K, in its magnetic order", "program": "dft", "known_error": "In our tests on magnetic insulators, nearly all with a U, PBEsol's electronic permittivity on its own structures was typically 17% above the measured one (17 crystals, whose mean errors ran from 5 to 40%), and in CrN, where it stood in as it does here, both permittivities were about 35% above those of one measured film."}, "notes": ["The indices and the reflectance, at normal incidence, hold well below the gap and above the vibrations, and the polarisability is by Clausius and Mossotti's relation. A single permittivity is a mean over directions, and the single index and the reflectance follow from the mean electronic permittivity. The principal indices are listed lowest first, and the birefringence is their spread.", "Tensors have x along a and y in the plane of a and b, and a Born tensor is that of the atom at its site's listed position, with a row for each direction of the field. An element's sites are numbered in the structure's order.", "The listed frequencies are harmonic, at Γ and transverse, with each degenerate set given once. Stability away from Γ wasn't calculated.", "The remaining notes are on the crystal's structure and ground state.", "A real form can lie above another if it is made at high pressure or temperature. DFT can also misrank two forms, as r²SCAN puts rutile above anatase, and hcp Co above bcc.", "r²SCAN leaves the 4f electron of trivalent Ce at the Fermi level, which can make an insulator a metal. A partly filled 4f shell has several states in r²SCAN, and a calculation can end in one that is up to 0.1 eV per atom above the lowest.", "Beside the open 4f shell of trivalent Ce, Eu or Yb, the gap in r²SCAN usually opens at the 4f levels, and was 4 to 8 times too narrow in our tests on five oxides.", "r²SCAN can choose the wrong magnetic order, or give one to a crystal that really has none."], "caution": "Some of these results are doubtful; see the notes after them.", "values": {"static_permittivity": 21.0, "electronic_permittivity": 9.85, "ionic_permittivity": 11.2, "refractive_index": 3.14, "principal_refractive_indices": [3.039, 3.168, 3.208], "birefringence": 0.169, "reflectance_below_the_gap": 0.267, "electronic_polarisability_Å3_per_formula_unit": 14.4, "static_permittivity_tensor": [[18.2, 0, -0.4], [0, 23.1, 0], [-0.4, 0, 21.8]], "electronic_permittivity_tensor": [[9.28, 0, -0.21], [0, 10.0, 0], [-0.21, 0, 10.2]], "born_charges_e": [{"site": "Ce", "mean": 4.53, "tensor": [[4.35, -0.18, -0.1], [-0.3, 4.92, 0.17], [-0.04, 0.26, 4.32]]}, {"site": "Cu", "mean": 0.72, "tensor": [[0.49, -0.04, 0], [0.01, 0.72, 0.24], [-0.01, 0.2, 0.96]]}, {"site": "S1", "mean": -2.75, "tensor": [[-2.4, 0.05, 0.23], [-0.01, -3.11, 0.27], [0.07, 0.33, -2.74]]}, {"site": "S2", "mean": -2.5, "tensor": [[-2.44, 0.61, -0.13], [0.84, -2.52, -0.17], [-0.02, -0.16, -2.54]]}], "infrared_active_frequencies_cm-1": [70, 74, 89, 90, 99, 107, 117, 118, 163, 187, 188, 201, 216, 219, 221, 229, 242, 265, 266, 294, 302], "permittivity_that_each_adds": [0.04, 0.22, 0.29, 0.66, 0.0, 0.02, 1.1, 0.57, 0.37, 1.92, 2.74, 0.18, 1.4, 0.31, 0.75, 0.24, 0.07, 0.21, 0.02, 0.04, 0.03], "other_optical_frequencies_cm-1": [51, 70, 85, 88, 95, 100, 102, 111, 123, 135, 146, 147, 197, 210, 223, 230, 231, 245, 254, 262, 277, 279, 281, 287], "highest_polar_longitudinal_frequency_cm-1": 307}, "structure": {"cell": {"a": 6.567, "b": 7.232, "c": 6.875, "beta": 98.09}, "sites": [["Ce", "4e", 0.1907, 0.0533, 0.3038], ["Cu", "4e", 0.4241, 0.66, 0.4493], ["S", "4e", 0.0897, 0.7257, 0.4981], ["S", "4e", 0.4151, 0.1171, 0.7229]], "relaxed_in": "r²SCAN", "starting_structure": "a measured one from the Crystallography Open Database"}, "ground_state": {"method": "r²SCAN", "program": "dft", "energy_above_hull_meV_per_atom": 8, "magnetic_order": "ferromagnetic", "kind_of_order_is_decided_in_this_method": false}, "notes_on_the_results": {"notes": ["Perturbation theory here doesn't take r²SCAN with spin, so the electronic permittivity is PBEsol+U's, on the same structure. HSE06 gave no electronic permittivity. The response to a field didn't converge with the k-points of our usual mesh, and no finer one was run. So PBEsol stood in for HSE06, with a U of 4 eV on Ce. In our tests PBEsol+U's value was 8 to 34% above HSE06's in seven magnets, and 81% in one with a narrow gap, so it doesn't compare well with another crystal's in HSE06.", "Of the 11.2 that the ions add to the mean permittivity, 2.74 comes from the vibration at 188 cm⁻¹ (kinetic energy 69% S, 17% Ce and 13% Cu), 1.92 from that at 187 cm⁻¹ (73% S, 14% Ce and 13% Cu) and 1.40 from that at 216 cm⁻¹ (84% S). The lowest vibration that adds 0.1 or more is at 74 cm⁻¹ (90% Cu), and adds 0.22. The polar vibrations' mean frequency, weighted by what each adds and taken over inverse squares, is 150 cm⁻¹.", "The lowest optical vibration's kinetic energy is 92% Cu, and the highest one's 96% S.", "With so narrow a gap the electronic permittivity can be far off.", "The structure's symmetry forbids piezoelectricity.", "A comparison in PBEsol, with a U of 4 eV on Ce, on the crystal relaxed again, gave no result. The electrons, or their response, did not reach self-consistency. That relaxation, and any run in PBEsol with phonons or Berry phases, count in this record's times, but not in its values.", "The remaining notes are on the crystal's structure and ground state.", "The crystal lies 8 meV per atom above another structure of this formula, one from Alexandria in space group Pnma.", "The magnetic order is undecided, since the lowest states are too close to rank with confidence.", "The gap depends on the order: in r²SCAN and on the same k-points, another state, with opposed spins and no net moment, has a gap that is 0.11 eV wider."]}, "run_times": {"this_property": ["r²SCAN finite-difference Γ-point phonons with their ground state, with its SCF unconverged (16 atoms, 126 k-points, spin-polarised): 2.1 min on 16 vCPUs (AMD EPYC).", "r²SCAN finite-difference Γ-point phonons with their ground state (16 atoms, 126 k-points, spin-polarised): 65 min on 16 vCPUs (AMD EPYC).", "r²SCAN single point with Berry-phase polarisation, with its SCF unconverged, 3 runs (16 atoms, 180 k-points, spin-polarised): 2.6 to 21 min each on 16 vCPUs, summing to 32 min.", "r²SCAN single point with Berry-phase polarisation, 25 runs (16 atoms, 180 k-points, spin-polarised): 12 to 63 min each on 16 vCPUs, summing to 16 h.", "HSE06 single point (16 atoms, 36 k-points, spin-polarised): 28 min on 16 vCPUs (AMD EPYC).", "HSE06 DFPT permittivity and Born charges with their ground state, with its SCF unconverged (16 atoms, 36 k-points, spin-polarised): 2.4 min on 32 vCPUs (Intel Xeon).", "HSE06 DFPT permittivity and Born charges with their ground state (16 atoms, 36 k-points, spin-polarised): 2.9 h on 32 vCPUs (AMD EPYC).", "PBEsol+U single point, 7 runs (16 atoms, spin-polarised): from 29 s (3×3×3 k-mesh, light settings) to 11 min (36 k-points) on 4 vCPUs, summing to 25 min.", "PBEsol+U single point (16 atoms, 126 k-points, spin-polarised): 46 s on 16 vCPUs (AMD EPYC).", "PBEsol+U search for the lowest filling of the orbitals, 3 runs (16 atoms, 8 k-points, spin-polarised, light settings): 18 s to 4.1 min each on 4 vCPUs, summing to 5.5 min.", "PBEsol+U single point with band energies, 3 runs (16 atoms, 126 k-points, spin-polarised): from 59 s (bands at 88 k-points) to 75 s (bands at 5 k-points) on 16 vCPUs, summing to 3.2 min.", "PBEsol+U single point with band energies (16 atoms, 126 k-points, bands at 5 k-points, spin-polarised): 11 s on one H100 GPU.", "PBEsol+U DFPT permittivity and Born charges with their ground state (16 atoms, 72 k-points, 768-point k-mesh for the field's response in a reduced basis, spin-polarised): 13 min on 32 vCPUs (Intel Xeon).", "PBEsol+U relaxation (16 atoms, 36 k-points, spin-polarised, 7 steps): 10 min on 4 vCPUs (Intel Xeon 6975P-C).", "PBEsol+U DFPT Γ-point phonons, permittivity and Born charges with their ground state, with its SCF unconverged, 2 runs (16 atoms, 90 k-points, spin-polarised): 27 to 43 min each on 16 vCPUs.", "Together these used 408 vCPU-hours and 11 s of an H100."]}}